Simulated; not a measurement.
{"formula": "Tl4US4", "space_group": "C2/m", "property": "orbital make-up of the electronic states", "method": {"name": "r²SCAN+rVV10, with Löwdin's projections of the states", "program": "our DFT code", "known_error": "In our tests on 61 crystals, our DFT code and VASP agreed within 0.05 eV on a centre and 1 point on a share nine times in ten, but another choice of orbitals often changes a share by 10 to 60% of itself, and typically moves a centre by 0.1 eV, or by 0.3 for an early metal's d and 0.7 for a metal's p."}, "notes": ["Our DFT code projects the states on free atoms' orbitals, made orthogonal by Löwdin's method, and our own script averages over energy, so counts and shares are approximate.", "A shell's centre is the mean energy of the middle 80% of its filled states, over all its element's atoms, and its marks are the means around their 10% and 90% points. Its count includes its share of the bonds, so a formally empty shell has one too.", "Energies are from the valence-band top, and states are counted down to −12 eV, or −17 for Tl 6s, Tl 6p, U 6d and S 3p. A shell may have gaps between its marks, so its centre is a mean and needn't be a level. Weight in a distant band can pull a mark far out, and the centre too.", "In reality the 5f states of U are much changed by spin–orbit coupling and by correlation, which are left out, so their figures are only a rough guide.", "The shares of the highest filled and the lowest empty state are means over any states that are degenerate with them. Those within 0.3 eV can differ, since a flatter band nearby can outweigh that state.", "The rest of the states lies in shells that aren't named, such as most elements' outer s, or in no orbital, as between the atoms. Most metals' empty p shells aren't projected on, so their neighbours' counts and shares take in part of that weight.", "The d shell of U is wide enough to take in part of the neighbours' states, so its weight in the filled states can be too high.", "These states are calculated without spin–orbit coupling, which would split Tl 6p, and could mix or swap the make-up of the band edges.", "The remaining notes are on the crystal's structure and ground state.", "A partly filled 5f shell has several states in r²SCAN, and a calculation can end in one that is up to 0.1 eV per atom above the lowest, with another gap and another ranking of the magnetic orders.", "The ground state's moments on uranium are the spins alone, without the orbital moments that spin–orbit coupling brings. The real moments on uranium, and their order, may be quite different, or they may vanish.", "r²SCAN puts the filled 5f levels of uranium too high and the empty ones too low, so the real gap may be much wider than r²SCAN's. The ground state leaves out spin–orbit coupling, which may narrow or close its gap.", "r²SCAN+rVV10 can choose the wrong magnetic order, or give one to a crystal that really has none."], "caution": "The crystal's structure or ground state is in some doubt; see the notes after the results.", "values": {"filled_shells": {"Tl 6s": {"electrons_per_atom": 1.8, "centre_eV": -5.13, "lower_mark_eV": -7.1, "upper_mark_eV": -1.7}, "Tl 6p": {"electrons_per_atom": 1.0, "centre_eV": null, "lower_mark_eV": null, "upper_mark_eV": -2.0}, "U 6d": {"electrons_per_atom": 2.3, "centre_eV": null, "lower_mark_eV": null, "upper_mark_eV": -2.1}, "U 5f": {"electrons_per_atom": 2.9, "centre_eV": -0.95, "lower_mark_eV": -2.7, "upper_mark_eV": -0.2}, "S 3p": {"electrons_per_atom": 4.5, "centre_eV": -2.97, "lower_mark_eV": -5.4, "upper_mark_eV": -1.8}}, "shares_within_0.3_eV_of_the_valence_band_top_percent": {"U 5f": 84, "S 3p": 9, "U 6d": 3, "Tl 6p": 2, "the rest": 1}, "shares_within_0.3_eV_of_the_conduction_band_bottom_percent": {"U 5f": 73, "Tl 6p": 12, "S 3p": 10, "Tl 6s": 1, "U 6d": 1, "the rest": 3}, "shares_of_the_highest_filled_state_percent": {"U 5f": 85, "S 3p": 14, "the rest": 1}, "shares_of_the_lowest_empty_state_percent": {"U 5f": 60, "Tl 6p": 26, "S 3p": 9, "Tl 6s": 1, "the rest": 4}, "other_spins_edge_below_the_valence_band_top_eV": 0.98, "other_spins_edge_above_the_conduction_band_bottom_eV": 0.31, "top_and_bottom_have_opposite_spins": false}, "structure": {"cell": {"a": 13.779, "b": 4.112, "c": 10.352, "beta": 121.51}, "sites": [["Tl", "4i", 0.1893, 0, 0.7644], ["Tl", "4i", 0.418, 0, 0.6008], ["U", "2a", 0, 0, 0], ["S", "4i", 0.1698, 0, 0.2898], ["S", "4i", 0.3958, 0, 0.0577]], "relaxed_in": "r²SCAN+rVV10", "starting_structure": "a calculated one from the Alexandria database"}, "ground_state": {"method": "r²SCAN+rVV10", "program": "our DFT code", "energy_above_hull_meV_per_atom": 0, "magnetic_order": "ferromagnetic", "kind_of_order_is_decided_in_this_method": false}, "notes_on_the_results": {"notes": ["Part of Tl 6p lies far down, among the s bands, which pull its lower mark down to −12.7 eV, and can pull its centre too, which comes out at −4.73 eV, so neither is given as a value.", "Part of U 6d lies far down, among the s bands, which pull its lower mark down to −13.2 eV, and can pull its centre too, which comes out at −5.16 eV, so neither is given as a value.", "The remaining notes are on the crystal's structure and ground state.", "The magnetic order is undecided, since the states that were compared may fill their orbitals differently."]}, "run_times": {"this_property": ["Our DFT code, r²SCAN+rVV10 single point with density of states (9 atoms, 8×8×8 k-mesh, 15×15×15 k-mesh for the density of states, spin-polarised): 13 min on 16 vCPUs (Intel Xeon)."]}}